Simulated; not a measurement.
{"formula": "CeRh2B2C", "space_group": "I4/mmm", "property": "optical response and colour of a metal", "method": {"name": "r²SCAN", "program": "dft", "known_error": "In our tests on 21 metals, its reflectance near 633 nm missed the measured one by 4 percentage points in the median, but by 19 to 28 in copper, TiN and AuAl₂, and in an earlier test by 38 in VN."}, "notes": ["The spectrum is that of independent particles, without local fields or spin–orbit coupling. The free electrons' damping isn't calculated, but taken as 0.1 eV. The transitions between bands are smeared by 0.1 eV, and their lifetimes, which would smooth peaks and dips, are left out.", "A reflectance is a flat surface's at normal incidence, and the colour is that of its mirror reflection in daylight. They and ε are means over polarisations. The film is free-standing and has that mean ε, and the sunlight is AM1.5G. The sphere is far smaller than the wavelength, and a value for a range is a mean over photon energy.", "These are the figures of the magnetic order that is given, and can change much with that order. The plasma energy and colour can be far off if the moments are false. Correlation, which makes the electrons of a narrow f band heavier, is left out, so the real plasma energies are probably lower. r²SCAN misplaces the f levels of Ce, so the transitions from or to them are unreliable.", "The lowest plasmon is taken as the first energy at which ε₁ rises through zero with an ε₂ under 2, or under 5 if that zero is sharp. The strongest peak of energy loss can lie far higher. Over 8 eV ε₁ often grazes zero, so the plasmon can be many eV wide, and another zero could have counted. Its energy hasn't been tested against measurement.", "The remaining notes are on the crystal's structure and ground state.", "r²SCAN leaves the 4f electron of trivalent Ce at the Fermi level, which can make an insulator a metal. A partly filled 4f shell has several states in r²SCAN, and a calculation can end in one that is up to 0.1 eV per atom above the lowest.", "r²SCAN can give a metal moments that are too large, or that the real one lacks, and can choose the wrong order."], "values": {"unscreened_plasma_energy_of_free_electrons_eV": 2.04, "polarisation_of_plasmon_and_onset": "none, as they are those of the mean ε", "lowest_plasmon_eV": 15.52, "interband_onset_eV": null, "reflectance_percent": {"450 nm": 48, "550 nm": 54, "633 nm": 56, "650 nm": 57}, "permittivity_at_633_nm": {"ε1": -0.09, "ε2": 24}, "interband_ε2": {"0.5 eV": 70, "0.75 eV": 49, "1 eV": 38, "1.25 eV": 33, "1.5 eV": 29, "2 eV": 23, "3 eV": 14, "5 eV": 6.7}, "plasmonic_quality_−ε1/ε2_at_633_nm": 0.0, "colour_CIELAB": {"L*": 79, "a*": 0, "b*": 6, "C*": 6}, "sunlight_absorbed_by_an_opaque_piece_percent": 44, "daylight_through_a_10_nm_film_percent": 23, "width_of_hyperbolic_range_eV": null, "absorption_of_a_small_sphere_in_water_um2_per_um3": {"400 to 700 nm": 15, "700 to 1350 nm": 4.4}, "mean_interband_ε2_from_800_to_2500_nm": 41}, "structure": {"cell": {"a": 3.843, "c": 10.17}, "sites": [["Ce", "2a", 0, 0, 0], ["Rh", "4d", 0, 0.5, 0.25], ["B", "4e", 0, 0, 0.3522], ["C", "2b", 0, 0, 0.5]], "relaxed_in": "r²SCAN", "starting_structure": "a measured one from the Crystallography Open Database"}, "ground_state": {"method": "r²SCAN", "program": "dft", "energy_above_hull_meV_per_atom": 0, "magnetic_order": "antiferromagnetic"}, "notes_on_the_results": {"notes": ["The free electrons' plasma energy is 2.04 eV (2.1 across c and 1.9 along c). The mean ε₁ first rises through zero at 0.18 eV, but with an ε₂ of 112 that is too damped to count as a plasmon. The lowest zero that is sharp, or has little loss, is the plasmon at 15.52 eV.", "Up to 8 eV, the mean ε₂ of the transitions between bands has a local peak of 8.0 at 6.0 eV. It is already over 1 at 0.3 eV, the lowest energy that is looked at, so no onset is given. A clear window, in which it stays under 1 just above the plasmon, is looked for only where the plasmon lies under 5 eV.", "At 633 nm, by axis, ε is −0.29 + 23i across c and 0.31 + 24i along c.", "The absorption of a small sphere of it in water has no strong, clear peak between 0.5 and 5 eV, but rises to 51 μm² per μm³ by 5 eV. The sphere's plasmon needs ε₁ near −3.5 and a small ε₂.", "From 3.79 eV to 5.12 eV, ε₁ is negative for one polarisation and positive for another, and that is the widest of several such stretches. But to count as hyperbolic it has to be larger in size than ε₂ in both, and no such range is 0.05 eV wide. Within that stretch it comes nearest at 4.56 eV, where ε is 2.8 + 6.7i across c and −2.8 + 6.9i along c.", "The order of its spins splits polarisations that the structure makes alike, so its contrast between polarisations and any hyperbolic range may owe something to that order, and aren't given as values."]}, "run_times": {"this_property": ["r²SCAN single point with independent-particle optics (12 atoms, 600 k-points, 93 empty bands, spin-polarised): 31 min on 16 vCPUs (AMD EPYC)."]}}